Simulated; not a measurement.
{"formula": "HfZr3N2", "space_group": "P-3m1", "property": "electric field gradients and quadrupole couplings", "method": {"name": "r²SCAN", "program": "dft", "known_error": "In our tests on 74 crystals, none a known magnet or with a U, 83 quadrupole couplings lay typically 10% from the measured ones, but small ones can be far off, and in four salts with nearly degenerate d orbitals Fe's Mössbauer splittings were mostly 1.6 to 3 times too large."}, "notes": ["The gradients are for atoms at rest. Vzz is the tensor's principal value of largest size. A coupling is the size of eQVzz/h, for the isotope's tabulated quadrupole moment Q (Stone, IAEA, INDC(NDS)-0833, 2021). A site's number counts its element's sites in the structure's order.", "Spin–orbit coupling is left out, which can move the gradients at and beside Hf. In our tests it moved some heavy elements' by next to nothing, and Bi's in Bi₂Se₃ by over half.", "The gradients are those of the magnetic state, whose order, uneven filling of the orbitals or slight distortion can give a site a gradient or an asymmetry that the structure's symmetry forbids. Where it makes a site's atoms differ, the largest is given. An NQR line leaves out the hyperfine field of that order, which would split it."], "caution": "Some of these results are doubtful; see the notes after them.", "values": {"sites": {"Hf": {"Vzz_1e21_V_per_m2": -3.45, "asymmetry": 0.0, "isotope": "177Hf", "quadrupole_coupling_size_MHz": 281, "highest_NQR_line_MHz": 60.3}, "Zr": {"Vzz_1e21_V_per_m2": 0.66, "asymmetry": 0.63, "isotope": "91Zr", "quadrupole_coupling_size_MHz": 2.82, "highest_NQR_line_MHz": 0.794}, "N1": {"Vzz_1e21_V_per_m2": -0.22, "asymmetry": 0.0, "Vzz_axis": "along c", "isotope": "14N", "quadrupole_coupling_size_MHz": 0.107, "highest_NQR_line_MHz": 0.08}, "N2": {"Vzz_1e21_V_per_m2": -0.46, "asymmetry": 0.02, "Vzz_axis": "at 34° to its shortest bond (to Hf)", "isotope": "14N", "quadrupole_coupling_size_MHz": 0.225, "highest_NQR_line_MHz": 0.17}}}, "structure": {"cell": {"a": 6.531, "c": 5.241}, "sites": [["Hf", "2d", "1/3", "2/3", 0.233], ["Zr", "6i", 0.1665, 0.8335, 0.7535], ["N", "1a", 0, 0, 0], ["N", "3e", 0.5, 0, 0]], "relaxed_in": "r²SCAN", "starting_structure": "a calculated one from the Alexandria database"}, "ground_state": {"method": "r²SCAN", "program": "dft", "energy_above_hull_meV_per_atom": 29, "magnetic_order": "ferromagnetic", "kind_of_order_is_decided_in_this_method": false}, "notes_on_the_results": {"notes": ["At N1, a coarser mesh of k-points changes the gradient by 8%.", "By Löwdin's projections, N1's p orbital along the axis of Vzz holds 1.40 electrons, and the two across it 1.40 each on average; N2's p orbital along the axis of Vzz holds 1.41 electrons, and the two across it 1.39 each on average. These counts move charge from anions to cations, so they compare only between sites with like neighbours, and to about 0.03 electron. In our tests an imbalance of under 0.2 electron followed the gradient poorly.", "At Hf and Zr, a coarser mesh of k-points may change the gradient by up to a quarter, or by 0.04 × 10²¹ V/m² where it is small.", "The remaining notes are on the crystal's structure and ground state.", "The magnetic order is undecided, since the lowest states are too close to rank with confidence. DFT often gives a metal weak moments that the real one lacks, so this one's may not be real."]}, "run_times": {"this_property": ["r²SCAN single point with electric field gradients, 2 runs (12 atoms, spin-polarised): 27 s (576 k-points) and 45 s (1,125 k-points) on 16 vCPUs (AMD EPYC).", "r²SCAN single point (12 atoms, 576 k-points, spin-polarised): 30 s on 16 vCPUs (AMD EPYC).", "Together these used 27 vCPU-minutes."]}}